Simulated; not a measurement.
{"formula": "Sr2Mn3As2O2", "space_group": "I4/mmm", "property": "surface energy and work function", "of": {"face": "(1 1 4)", "termination": "half a plane of Mn, with SrAs at 0.83 Å beneath it as cut"}, "method": {"name": "r²SCAN on a slab", "program": "dft", "known_error": "In our r²SCAN tests on four faces of Fe and Ni, work functions were 0.25 to 1.0 eV too low, and Fe's mean surface energy matched measurement; other magnets' are untested."}, "notes": ["The slab was started in the crystal's magnetic order, and no other was tried at the face.", "The surface stress is rough: in our test on one face of a metal, it went from 0.8 to 1.9 N/m with the mesh and the thickness.", "The moments are sizes, for each element's outermost atoms, however deep those lie. Each is within a sphere whose radius is about 0.4 of its atom's shortest bond, so a change in that bond at the face changes the value by that alone.", "The cut leaves half of one plane on each side, and a face that ends in a whole plane can have very different values.", "The slab is bare and stoichiometric. A learned potential (PET-OMat) chose its cut and starting positions, from which r²SCAN relaxed it. A reconstruction may have been missed, and no other thickness was tried.", "The remaining notes are on the crystal's structure and ground state.", "r²SCAN can give a metal moments that are too large, or that the real one lacks, and can choose the wrong order.", "r²SCAN's large moments on Mn made several metals' volumes over 5% too large in our tests."], "caution": "Some of these results are doubtful; see the notes after them.", "structure": {"cell": {"a": 4.113, "c": 18.816}, "sites": [["Sr", "4e", 0, 0, 0.4129], ["Mn", "2a", 0, 0, 0], ["Mn", "4d", 0, 0.5, 0.25], ["As", "4e", 0, 0, 0.1699], ["O", "4c", 0, 0.5, 0]], "relaxed_in": "r²SCAN", "starting_structure": "a calculated one from the Materials Project", "slab": {"atoms": 90, "thickness_A": 12.4, "surface_cell": {"a": 5.82, "b": 22.12, "gamma": 90.1}}}, "values": {"surface_energy_J_per_m2": 1.0, "work_function_eV": 3.42, "tensile_surface_stress_averaged_over_directions_N_per_m": 0.5, "outer_atoms_move_out_from_slab_middle_A": {"Mn": -0.25}, "moment_within_spheres_of_topmost_atoms_μB": {"Mn": 3.85}, "their_moment_within_spheres_in_the_crystal_μB": {"Mn": 3.85}}, "ground_state": {"method": "r²SCAN", "program": "dft", "energy_above_hull_meV_per_atom": 0, "magnetic_order": "antiferromagnetic"}, "notes_on_the_results": {"notes": ["Those differ slightly, which adds to the error of any difference between the runs, and can by itself fail a check.", "The cut breaks 6.2 Mn–As (2.55 Å), 6.2 Sr–As (3.30 Å), 6.2 Sr–O (2.63 Å), 3.1 Mn–Mn (2.91 Å) and 3.1 Mn–O (2.05 to 2.06 Å) bonds per nm², besides 1.6 Mn–As (3.20 Å) contacts, for the two new faces together.", "Another cut of this face gives 1.01 J/m², as the mean of its two sides.", "The remaining notes are on the crystal's structure and ground state.", "In its magnetic order, a distortion strains the crystal by up to 0.2%, which is averaged out in the structure that is given."]}, "run_times": {"this_property": ["The learned potential PET-OMat, first guess at the structure, which DFT may not use (18 atoms): 10 s on 4 vCPUs (AMD EPYC).", "The learned potential PET-OMat, screening and relaxations of candidate slabs, 5 runs: from 42 s (at most 96 atoms, 1 face) to 2.6 min (at most 96 atoms, 12 faces) on 16 vCPUs (AMD EPYC), summing to 7.1 min.", "r²SCAN relaxation in a fixed cell, 3 runs (spin-polarised, cell with vacuum): from 69 s (18 atoms, 81 k-points, 6 steps) to 23 min (72 atoms, 14 k-points, 14 steps) on 16 vCPUs (AMD EPYC), summing to 31 min.", "r²SCAN relaxation in a fixed cell (90 atoms, 14 k-points, spin-polarised, cell with vacuum, 10 steps): 13 min on 32 vCPUs (AMD EPYC).", "r²SCAN single point, 8 runs (spin-polarised): from 73 s (18 atoms, 784 k-points) to 15 min (90 atoms, 30 k-points, cell with vacuum) on 16 vCPUs (AMD EPYC), summing to 48 min.", "r²SCAN relaxation in a fixed cell (36 atoms, 49 k-points, spin-polarised, cell with vacuum, 6 steps): 22 min on 16 vCPUs (AMD EPYC).", "r²SCAN single point (36 atoms, 100 k-points, spin-polarised, cell with vacuum): 16 min on 16 vCPUs (AMD EPYC).", "Together these used 40 vCPU-hours.", "These runs were for 5 cuts of its faces together."]}}